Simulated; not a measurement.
{"subject": "Diffusion of one Ru adatom on bare α-quartz SiO₂(0001), closed by siloxane bridges", "series": ["Adatoms on bare α-quartz SiO₂(0001), closed by siloxane bridges, in which the adatom changes", "Ru adatoms on bare faces of compounds and semiconductors, in which the substrate changes"], "substrate": "The cell has H₁₄O₇₇Si₃₅ and one adatom, in 12.88 × 12.88 Å at 120°, and is 23.4 Å high. The slab was cut from the bulk crystal, with five planes of Si. Its lowest layers are held at the bulk's places, and their cut bonds are capped with OH. Its top was annealed with the learned potential PET-MAD-S 1.6, and r²SCAN+rVV10 then chose among several forms. Its lattice constants are r²SCAN+rVV10's. Its highest filled level lies at its back. The clean slab was relaxed in each semilocal method, also from one random shake, which found nothing lower by over 0.02 eV.", "method": {"r²SCAN+rVV10": "Plane-wave PAW in the DFT code, with a cutoff of 570 eV (the middle of a smooth one), 2 × 2 k-points centred on Γ, Gaussian smearing of 0.01 eV extrapolated to zero, and a dipole correction. Spin is collinear, with a free moment. Each site and saddle is converged to 0.03 eV/Å on DFT's own forces, and each saddle's DFT curvature along its path is negative or nearly zero, unless a doubt says otherwise. Forces had an SCF tolerance of 1e-6 eV an atom, which is looser than the default. Each energy had the default, and the program's search for lower electronic states.", "rev-vdW-DF2": "Converged in the same way in the same cell, with a cutoff of 510 eV. Its points began at r²SCAN+rVV10's, and it had no search of its own for other sites or paths.", "PBEsol": "Converged in the same way in the same cell, with a cutoff of 510 eV. r²SCAN+rVV10's points didn't give its barriers, so it had a search of its own, from those paths.", "HSE06+D3(BJ)": "Single points on r²SCAN+rVV10's structures, at 510 eV, with the search for lower electronic states. D3 has its published weights, under which its coefficients can jump along a path, so the barriers are HSE06's without it. Only each route's highest saddle was repeated.", "search": "The learned potential PET-MAD-S v1.6.0 and then PET-OMat-S v1.0.0, corrected to this case's 328 r²SCAN+rVV10 points, proposed the structures. From 18 unlike places it found 12 sites and traced 26 paths between sites. Exchange with the surface's atoms isn't covered. Every energy here is DFT's, but which sites a saddle joins, and the stability of each point in other directions, rest on that corrected potential. Routes that stop at a minimum beneath the surface weren't sought.", "left_out": "The energies have no zero-point or thermal part, and no spin–orbit coupling. The cell is neutral, and the surface has no defects but those named."}, "known_errors": ["Against 87 measured barriers on flat faces, mostly of metals, r²SCAN+rVV10's median error is 26% (0.08 eV), more often too high than too low, which misses our mark of 20%. Between cases that share an adatom or a substrate and differ by over 0.1 eV, it has the right order in 169 of 186 pairs, with a mean error of 47% of the mean difference. The measurements have errors too, and those of different laboratories sometimes differ severalfold. Only 9 of them aren't on metals (Ge(001), Si(001), TiO2(110), graphene), and there the median error is 31% (0.09 eV), or 26% in PBEsol.", "Against 26 measured adsorption energies of metal atoms, nearly all on metals, r²SCAN+rVV10's median error is 26% (0.53 eV; always guessing the measured median gives 15%), and it binds too strongly in 21. That misses our mark of 10%.", "A harder search from other starts, begun on another potential, was made for 19 random cases of this sort (4 slower ones, on the less symmetric faces above all, had not ended, and may do worse). It changed 1 of 18 barriers by over 0.03 eV (+0.12 eV), and 3 more had a value in only one of the searches. Rearranged structures are only met by chance, and it met one over 0.1 eV below the usual search's lowest in 4 of those cases. In one its lowest site was 0.1 eV (3%) lower.", "Thicker or wider slabs of this sort weren't tried with an adatom."], "meanings": "An adsorption energy is from the clean slab and the free atom, and is negative where the atom binds. A barrier for hopping is the highest saddle on the lowest route that was found from the adatom's lowest site to a copy of it, less that site's energy. A structure counts as rearranged, and not as a site, if an atom of the slab has left its place, or if the adatom lies over 2 Å below where it would touch the slab from above (by covalent radii).", "doubts": ["Some of these results are doubtful; see the notes after them."], "energies_eV": {"barrier for hopping, in the easiest direction": {"r²SCAN+rVV10": 0.074, "PBEsol": 0.941}, "barrier for hopping, in any other direction": {"PBEsol": 0.968}, "adsorption energy": {"r²SCAN+rVV10": -0.276, "PBEsol": -1.054, "HSE06+D3(BJ)": -0.335}, "adsorption energy in the rearranged structure": {"r²SCAN+rVV10": -0.73}}, "not_found": ["rev-vdW-DF2 lacks a value where it didn't converge on such a point near the leading method's.", "HSE06 has no barrier for hopping in the easiest direction, as it puts the saddle's structure 0.041 eV below the site's.", "r²SCAN+rVV10 has no barrier for hopping in any other direction, as it didn't converge on a saddle at the top of the path.", "The adsorption energy isn't given in rev-vdW-DF2, as a site from another search is lower."], "agreement_between_methods": ["The barrier for hopping spans 0.867 eV among these 2 methods, or 171% of their mean size.", "The adsorption energy spans 0.778 eV among these 3 methods, or 140% of their mean size.", "They agree on the sign of each energy that more than one of them gives."], "rates_per_second": {"about": "At 25, 100, 250 and 400 °C, for crossing one copy of that saddle from the site that its barrier counts from, by transition-state theory with no tunnelling or recrossing. The prefactors haven't been checked against measurements, and an error of 0.1 eV in a barrier changes a rate 49-fold at 25 °C and 5.6-fold at 400 °C.", "hopping, in the easiest direction": {"prefactor": "6.2e12, 7.8e12, 1.1e13, 1.4e13 (assumed to be kT/h, so these rates may be tenfold off or more)", "note": "The barrier is under 3 kT from 25 °C in r²SCAN+rVV10. The motion is then no longer by separate hops, and the rate is only a scale.", "r²SCAN+rVV10": "3.5e11, 7.8e11, 2.1e12, 3.9e12", "PBEsol": "7.7e-4, 1.5e0, 9.4e3, 1.3e6", "fastest_over_slowest": "4.5e14, 5.1e11, 2.3e8, 3.1e6"}, "hopping, in any other direction": {"prefactor": "6.2e12, 7.8e12, 1.1e13, 1.4e13 (assumed to be kT/h, so these rates may be tenfold off or more)", "PBEsol": "2.7e-4, 6.6e-1, 5.2e3, 7.9e5"}}, "routes_in_r²SCAN+rVV10": {"barrier for hopping, in the easiest direction": "On the corrected potential the route has 2 moves, of 3.1 and 2.2 Å, and advances by (-3.7, -3.2) Å."}, "sites_and_saddles_in_r²SCAN+rVV10": {"lowest site": {"nearest_neighbours_A": "1 O at 2.86, 1 O at 2.87, 1 O at 3.02, 1 O at 3.62, 1 O at 3.77, 1 O at 3.81, 1 Si at 3.89, 1 Si at 3.93, 1 Si at 3.94, 2 Si at 3.96", "height_over_the_clean_slab's_outermost_atom_A": 2.13, "most_displaced_atom_of_the_slab": "O, by 0.01 Å", "adatom's_Bader_charge_e": 0.06, "adatom's_Hirshfeld_moment_muB": 3.8, "cell's_moment_muB": 4.0, "highest_filled_and_lowest_empty_level_at_the_sampled_k_points_from_the_vacuum_eV": {"r²SCAN+rVV10": [-4.24, -2.79], "HSE06+D3(BJ)": [-4.42, -2.51]}, "atoms_around_the_adatom_A": "Ru 0.00 0.00 0.00; O 1.37 1.17 -2.22; O 0.31 -1.89 -2.13; O -1.80 0.57 -2.36; O -0.61 2.87 -2.12; O -2.31 -2.00 -2.21; O 2.81 -1.03 -2.37; Si 0.85 2.60 -2.76; Si 2.73 0.53 -2.77; Si 1.77 -2.18 -2.76; Si -0.96 -2.66 -2.77; Si -1.88 2.12 -2.77; Si -2.84 -0.59 -2.76"}, "saddle of the hop in the easiest direction": {"energy_over_the_lowest_site_eV": 0.074, "nearest_neighbours_A": "1 O at 2.94, 1 O at 3.21, 1 Si at 3.35, 1 O at 3.51, 1 O at 3.66, 1 Si at 3.87", "height_over_the_clean_slab's_outermost_atom_A": 2.61, "most_displaced_atom_of_the_slab": "O, by 0.02 Å", "adatom's_Bader_charge_e": 0.06, "adatom's_Hirshfeld_moment_muB": 3.85, "cell's_moment_muB": 4.0, "highest_filled_and_lowest_empty_level_at_the_sampled_k_points_from_the_vacuum_eV": {"r²SCAN+rVV10": [-4.39, -2.75], "HSE06+D3(BJ)": [-4.72, -2.59]}, "adatom's_rough_share_of_the_motion_along_the_path": 0.98, "atoms_around_the_adatom_A": "Ru 0.00 0.00 0.00; O -0.28 -1.14 -2.69; O 0.24 1.44 -2.86; Si -0.81 0.28 -3.24; O -2.27 0.57 -2.62; O 2.34 -1.03 -2.62; Si 1.07 -1.80 -3.26"}, "rearranged structure": {"energy_over_the_lowest_site_eV": -0.454, "place": "beneath the surface", "nearest_neighbours_A": "1 O at 2.41, 1 O at 2.42, 1 O at 2.45, 1 O at 2.47, 1 O at 2.59, 1 Si at 2.64, 1 O at 2.76, 1 Si at 2.77, 1 Si at 2.93, 1 Si at 2.96, 1 Si at 2.97, 1 Si at 3.01, 1 O at 3.02, 1 O at 3.08, 1 Si at 3.14", "height_over_the_clean_slab's_outermost_atom_A": -1.51, "most_displaced_atom_of_the_slab": "O, by 0.17 Å", "adatom's_Bader_charge_e": 0.2, "adatom's_Hirshfeld_moment_muB": 1.82, "cell's_moment_muB": 2.0, "highest_filled_and_lowest_empty_level_at_the_sampled_k_points_from_the_vacuum_eV": {"r²SCAN+rVV10": [-4.76, -2.67]}, "atoms_around_the_adatom_A": "Ru 0.00 0.00 0.00; O 0.39 -1.70 1.66; O -1.80 0.88 1.35; O -0.38 0.93 -2.24; O 1.41 1.47 1.39; O -0.89 -2.31 -0.78; Si -0.92 -2.31 0.89; O 1.69 -2.05 -0.73; Si 1.82 -1.88 0.90; Si -2.77 -0.33 0.89; Si 0.44 -2.38 -1.71; Si 2.75 0.76 0.82; Si -0.44 2.46 -1.68; O -2.90 -0.40 -0.73; O 2.82 0.94 -0.80; Si -1.82 2.42 0.86; O 0.81 2.94 -0.76; Si 0.90 2.92 0.86; O -1.78 2.57 -0.77; O -2.31 -1.76 1.49; O 2.91 -0.77 1.30; O 0.53 -1.37 -2.97; Si 0.15 0.09 -3.53; O -0.55 3.18 1.51; O -0.83 -3.89 1.28"}}, "in_the_other_searches": {"PBEsol": {"lowest site": {"nearest_neighbours_A": "2 O at 1.98, 1 Si at 2.35, 1 Si at 2.37", "size_of_the_adatom's_moment_muB": 1.71}, "saddle of the easiest hop": {"nearest_neighbours_A": "1 O at 2.11, 1 Si at 2.39", "size_of_the_adatom's_moment_muB": 1.92}}}, "clean_surface": {"band_edges_on_a_Γ_centred_3x3_mesh_from_the_vacuum_eV": {"r²SCAN+rVV10": [-8.75, -2.25], "HSE06+D3(BJ)": [-9.68, -1.99]}, "the_same_at_the_k_points_of_the_adatom's_runs,_which_can_miss_the_edges": {"r²SCAN+rVV10": [-8.75, -2.25], "HSE06+D3(BJ)": [-9.68, -1.99]}}, "free_atom": {"moment_muB": {"r²SCAN+rVV10": 4.0, "rev-vdW-DF2": 4.0, "PBEsol": 4.0, "HSE06+D3(BJ)": 4.0}}, "notes_on_the_results": {"doubts": ["The search in r²SCAN+rVV10 and PBEsol ended with a site or path that DFT hadn't converged and that might change a barrier.", "In r²SCAN+rVV10 and PBEsol the routes are those of an earlier round of the search. The last round's corrected potential lost one of them, or put its site or top at a point that DFT hadn't converged, within 0.1 eV.", "The search met a structure in which the atom has gone beneath the surface, or displaced or reacted with its atoms, and which is 0.45 eV lower in r²SCAN+rVV10 and 0.35 eV lower in PBEsol. So any barriers are those of a metastable adatom, and the barrier to that structure, which wasn't calculated, may be lower.", "In PBEsol the spin differs between a site and its saddle. The barrier assumes that it changes freely, and a crossing of the two states elsewhere on the path could lie higher.", "The methods give the adatom unlike spins at its lowest site, with 3.8 μB in r²SCAN+rVV10, 3.8 μB in rev-vdW-DF2, 1.7 μB in PBEsol and 3.8 μB in HSE06+D3(BJ)."]}, "run_times": ["r²SCAN+rVV10 relaxation of a clean slab (126 atoms): 133 s on 16 vCPUs (AMD EPYC).", "search for sites and paths on the learned potential PET-MAD-S v1.6.0 (127 atoms): 1,398 s on 8 vCPUs (Intel Xeon).", "r²SCAN+rVV10 single points that steer the search in the DFT code, 41 runs (127 atoms): 97 to 2,312 s each on 16 vCPUs (AMD EPYC, AMD EPYC 9755, Intel Xeon).", "search for sites and paths on the learned potential PET-OMat-S v1.0.0, corrected to the DFT points so far, 4 runs (127 atoms): 3,589 to 11,763 s each on 8 vCPUs (AMD EPYC, Intel Xeon).", "r²SCAN+rVV10 points that settle a minimum, and its search for lower states, in the DFT code, 3 runs (127 atoms): 672 to 3,482 s each on 16 vCPUs (AMD EPYC).", "r²SCAN+rVV10 points that settle a saddle, and its search for lower states, in the DFT code, 30 runs (127 atoms): 1,020 to 19,510 s each on 16 vCPUs (AMD EPYC, AMD EPYC 9755, Intel Xeon, Intel Xeon 6975P-C).", "search for sites and paths on the learned potential PET-OMat-S v1.0.0, corrected to the DFT points so far, 33 runs (127 atoms): 464 to 12,545 s each on 16 vCPUs (AMD EPYC, Intel Xeon).", "r²SCAN+rVV10 points that settle a minimum, and its search for lower states, in the DFT code, 3 runs (127 atoms): 63 to 194 s each on one H100.", "r²SCAN+rVV10 single point of a clean slab, with the search for lower states, in the DFT code (126 atoms): 94 s on 16 vCPUs (AMD EPYC).", "r²SCAN+rVV10 states of a free atom in the DFT code (1 atoms): 60 s on 8 vCPUs (AMD EPYC).", "r²SCAN+rVV10 single point of a clean slab, for its band edges, in the DFT code (126 atoms): 9 s on one H200.", "r²SCAN+rVV10 single points for the adatom's vibrations in the DFT code, 2 runs (127 atoms): 47 to 67 s each on one H100.", "rev-vdW-DF2 relaxation of a clean slab, 2 runs (126 atoms): 51 to 111 s each on 16 vCPUs (AMD EPYC).", "rev-vdW-DF2 single point of a clean slab, with the search for lower states, in the DFT code (126 atoms): 117 s on 16 vCPUs (AMD EPYC).", "rev-vdW-DF2 states of a free atom in the DFT code (1 atoms): 30 s on 8 vCPUs (AMD EPYC).", "rev-vdW-DF2 points that settle a minimum, and its search for lower states, in the DFT code, 13 runs (127 atoms): 48 to 175 s each on one H100.", "rev-vdW-DF2 points that settle a saddle, and its search for lower states, in the DFT code, 43 runs (127 atoms): 70 to 693 s each on one H100.", "rev-vdW-DF2 single points that steer the search in the DFT code, 23 runs (127 atoms): 16 to 56 s each on one H100.", "PBEsol relaxation of a clean slab, 2 runs (126 atoms): 35 to 86 s each on 16 vCPUs (AMD EPYC).", "PBEsol single point of a clean slab, with the search for lower states, in the DFT code (126 atoms): 106 s on 16 vCPUs (AMD EPYC).", "PBEsol states of a free atom in the DFT code (1 atoms): 14 s on 8 vCPUs (AMD EPYC).", "PBEsol points that settle a minimum, and its search for lower states, in the DFT code, 6 runs (127 atoms): 36 to 68 s each on one H100.", "PBEsol points that settle a saddle, and its search for lower states, in the DFT code, 40 runs (127 atoms): 49 to 243 s each on one H100.", "PBEsol single points that steer the search in the DFT code, 60 runs (127 atoms): 13 to 40 s each on one H100.", "HSE06+D3(BJ) single point of a clean slab, with the search for lower states, in the DFT code (126 atoms): 33 s on one H200.", "HSE06+D3(BJ) states of a free atom in the DFT code (1 atoms): 48 s on 8 vCPUs (AMD EPYC).", "HSE06+D3(BJ) single point of a clean slab, for its band edges, in the DFT code (126 atoms): 13 s on one H100.", "HSE06+D3(BJ) single points, with the search for lower states, in the DFT code (127 atoms): 341 s on one H100."]}